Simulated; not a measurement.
{"formula": "Ba5Al5P", "space_group": "P-6m2", "property": "Bader charges", "method": {"name": "r²SCAN, with Bader's analysis of the density", "program": "our DFT code", "known_error": "In our tests on over 100 crystals, our DFT code's and VASP's mean charges of an element differed by 0.01 e in the median, and by about 0.3 e at most, in perchlorates, where our DFT code's match a calculation with all the electrons."}, "notes": ["Sites are numbered by element in the order of the structure's list, and are given only where an element's atoms differ by 0.05 e or more.", "A Bader charge is not an oxidation state: in a salt it's usually smaller, and in an alloy it also counts how the atoms share the space.", "Our own script averages the atoms' charges, and gives any maximum of the density on a bond between two like atoms of a non-metal or metalloid to those atoms.", "Electrons between the atoms, as in an electride, count as an atom's unless the density has a maximum there."], "values": {"mean_charges_e": {"Ba": 1.07, "Al": -0.68, "P": -1.95}, "charges_of_unlike_sites_e": {"Ba1": 1.17, "Ba2": 1.02, "Ba3": 1.06, "Al1": -0.96, "Al2": -0.49}, "mean_basin_volumes_Å3": {"Ba": 30.4, "Al": 27.2, "P": 49.2}}, "structure": {"cell": {"a": 5.949, "c": 11}, "sites": [["Ba", "1a", 0, 0, 0], ["Ba", "2h", "1/3", "2/3", 0.3115], ["Ba", "2i", "2/3", "1/3", 0.21], ["Al", "2g", 0, 0, 0.3184], ["Al", "3k", 0.8235, 0.1765, 0.5], ["P", "1c", "1/3", "2/3", 0]], "relaxed_in": "r²SCAN", "starting_structure": "a calculated one, made by putting other elements into a structure from the Materials Project or the Crystallography Open Database and relaxing it with the learned potential PET-OMat"}, "ground_state": {"method": "r²SCAN", "program": "our DFT code", "energy_above_hull_meV_per_atom": 40, "magnetic_order": "none"}, "run_times": {"this_property": ["Our DFT code, r²SCAN single point with Bader charges (11 atoms, 405 k-points): 34 s on 4 vCPUs (AMD EPYC)."]}}